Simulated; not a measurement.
{"formula": "Cs5KF6", "space_group": "C2/m", "property": "electric field gradients and quadrupole couplings", "method": {"name": "r²SCAN", "program": "dft", "known_error": "In our tests on 74 crystals, 83 quadrupole couplings of various elements lay typically 10% from the measured ones, and within 25% four times in five, though small ones can be far off."}, "notes": ["The gradients are for atoms at rest. Vzz is the tensor's principal value of largest size. A coupling is the size of eQVzz/h, for the isotope's tabulated quadrupole moment Q (Stone, IAEA, INDC(NDS)-0833, 2021). A site's number counts its element's sites in the structure's order.", "The remaining notes are on the crystal's structure and ground state.", "The gap of a halide in r²SCAN is typically 25 to 35% too narrow, by our tests."], "structure": {"cell": {"a": 7.238, "b": 12.529, "c": 7.219, "beta": 109.55}, "sites": [["Cs", "2a", 0, 0, 0], ["Cs", "4g", 0, 0.3326, 0], ["Cs", "4h", 0, 0.1665, 0.5], ["K", "2d", 0, 0.5, 0.5], ["F", "4i", 0.269, 0, 0.7399], ["F", "8j", 0.2346, 0.3446, 0.7378]], "relaxed_in": "r²SCAN", "starting_structure": "a calculated one from the Alexandria database"}, "values": {"sites": {"Cs1": {"Vzz_1e21_V_per_m2": -8.36, "asymmetry": 0.51, "isotope": "133Cs", "quadrupole_coupling_size_MHz": 0.693, "highest_NQR_line_MHz": 0.145}, "Cs2": {"Vzz_1e21_V_per_m2": -4.66, "asymmetry": 0.52, "isotope": "133Cs", "quadrupole_coupling_size_MHz": 0.386, "highest_NQR_line_MHz": 0.08}, "Cs3": {"Vzz_1e21_V_per_m2": 4.66, "asymmetry": 0.03, "isotope": "133Cs", "quadrupole_coupling_size_MHz": 0.387, "highest_NQR_line_MHz": 0.083}, "K": {"Vzz_1e21_V_per_m2": -0.18, "asymmetry": 0.76, "Vzz_axis": "at 50° to its shortest bond (to F)", "isotope": "39K", "quadrupole_coupling_size_MHz": 0.262, "highest_NQR_line_MHz": 0.143}, "F1": {"Vzz_1e21_V_per_m2": 0.82, "asymmetry": 0.22}, "F2": {"Vzz_1e21_V_per_m2": 0.84, "asymmetry": 0.11}}}, "ground_state": {"method": "r²SCAN", "program": "dft", "energy_above_hull_meV_per_atom": 14, "magnetic_order": "none"}, "run_times": {"this_property": ["r²SCAN single point with electric field gradients (12 atoms, 5×5×5 k-mesh): 33 s on 4 vCPUs (Intel Xeon)."]}}